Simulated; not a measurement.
{"formula": "Fr2HgSe", "space_group": "Fm-3m", "property": "spin–orbit splittings at the band edges", "method": {"name": "r²SCAN with spin–orbit coupling", "program": "our DFT code", "known_error": "In our tests on 11 semiconductors with no atom heavier than tellurium, r²SCAN's split-off energies were typically 5% under the measured ones (in Carrier and Wei, arXiv:cond-mat/0403409), while its gaps are usually too narrow, and its spin splittings have had only one test against measurement (Sakano et al., arXiv:1205.3005)."}, "notes": ["The bands, and so the gap, were made self-consistent with spin–orbit coupling, with no atom moved.", "The crystal has an inversion, which with time reversal keeps every level twofold, so no band's spins are split.", "Coordinates of k are in the reciprocal axes of the conventional cell.", "The remaining notes are on the crystal's structure and ground state.", "Nearly all the compounds of Fr from which the hull is built are copies of like elements' compounds, so a missing competing phase is likelier than usual.", "The gap in r²SCAN+rVV10 is typically 20 to 30% too narrow, by our tests.", "With spin–orbit coupling a gap in r²SCAN+rVV10 is usually too narrow, so it needn't be nearer the real one than the gap without."], "structure": {"cell": {"a": 8.644}, "sites": [["Fr", "8c", 0.25, 0.25, 0.25], ["Hg", "4a", 0, 0, 0], ["Se", "4b", 0.5, 0.5, 0.5]], "relaxed_in": "r²SCAN+rVV10", "starting_structure": "a guess, made by putting other elements into another crystal's structure, with its cell estimated from like compounds, by learned potentials and a fit to DFT's volumes"}, "values": {"r²SCAN_gap_without_the_coupling_eV": 1.88, "r²SCAN_gap_with_the_coupling_eV": 1.74, "valence_top_at": "X", "conduction_bottom_at": "near k = (0.49, 0, 0)", "valence_spin_splitting_meV": 0, "valence_spin_splitting_coefficient_α_eV_Å": 0, "conduction_spin_splitting_meV": 0, "conduction_spin_splitting_coefficient_α_eV_Å": 0}, "ground_state": {"method": "r²SCAN+rVV10", "program": "our DFT code", "energy_above_hull_meV_per_atom": 42, "magnetic_order": "none"}, "repeats": [{"of": "a study of the band edges with spin–orbit coupling", "report": ["VASP calculated the crystal again in r²SCAN with spin–orbit coupling, self-consistently and with no atom moved. VASP's levels were taken at the k-points of our DFT code's edges. The bands without the coupling are our DFT code's.", "Band gap with the coupling: 1.78 eV, indirect, from X to a point near k = (0.49, 0, 0). Here k is in the reciprocal axes of the conventional cell.", "Without the coupling, neither edge is a threefold level that lies clear of the other bands, so no split-off energy is given.", "The crystal has an inversion, which with time reversal keeps every level twofold, so no band's spins are split."]}], "notes_on_the_results": {"notes": ["Without the coupling, neither edge is a threefold level that lies clear of the other bands, so no split-off energy is given."]}, "run_times": {"this_property": ["Our DFT code, r²SCAN single point, 2 runs (4 atoms): 4 s (4×4×4 k-mesh) and 6 s (6×6×6 k-mesh) on 4 vCPUs (Intel Xeon).", "Our DFT code, r²SCAN single point with band energies, 4 runs (4 atoms, 4×4×4 k-mesh): from 5 s (bands at 17 k-points) to 8 s (bands at 34 k-points) on 4 vCPUs (Intel Xeon), summing to 24 s.", "Our DFT code, r²SCAN+SOC single point with band energies (4 atoms, 4×4×4 k-mesh, with a search for the band edges over many further k-points): 27 s on 16 vCPUs (Intel Xeon).", "Together these used 9.5 vCPU-minutes."]}}